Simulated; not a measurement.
{"formula": "Y2Pt6ZnB", "space_group": "R-3m", "property": "Bader charges", "method": {"name": "r²SCAN, with Bader's analysis of the density", "program": "our DFT code", "known_error": "In our tests on over 100 crystals, our DFT code's and VASP's mean charges of an element differed by 0.01 e in the median, and by about 0.3 e at most, in perchlorates, where our DFT code's match a calculation with all the electrons."}, "notes": ["A Bader charge is not an oxidation state: in a salt it's usually smaller, and in an alloy it also counts how the atoms share the space.", "Our own script averages the atoms' charges, and gives any maximum of the density on a bond between two like atoms of a non-metal or metalloid to those atoms.", "Electrons between the atoms, as in an electride, count as an atom's unless the density has a maximum there.", "The values leave out spin–orbit coupling."], "structure": {"cell": {"a": 5.568, "c": 19.557}, "sites": [["Y", "6c", 0, 0, 0.2904], ["Pt", "18h", 0.1625, 0.8375, 0.1007], ["Zn", "3a", 0, 0, 0], ["B", "3b", 0, 0, 0.5]], "relaxed_in": "r²SCAN", "starting_structure": "a calculated one from the Alexandria database"}, "values": {"mean_charges_e": {"Y": 1.88, "Pt": -0.76, "Zn": 0.42, "B": 0.4}, "mean_basin_volumes_Å3": {"Y": 14.8, "Pt": 21.5, "Zn": 11.4, "B": 5.1}}, "ground_state": {"method": "r²SCAN", "program": "our DFT code", "energy_above_hull_meV_per_atom": 53, "magnetic_order": "none"}, "run_times": {"this_property": ["Our DFT code, r²SCAN single point with Bader charges (10 atoms, 675 k-points): 43 s on 4 vCPUs (AMD EPYC)."]}}